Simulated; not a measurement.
{"formula": "KCu2IBrCl", "space_group": "P2_1/m", "property": "effective masses", "method": {"name": "r²SCAN+rVV10 without spin–orbit coupling or phonons, as the bare bands' conductivity masses, averaged over each edge's carriers at 300 K", "program": "The DFT code and BoltzTraP2 26.3.1", "known_error": "We have no test on bands as narrow as its holes', whose masses depend strongly on the functional, and whose real carriers often hop as small polarons, while in our tests the electrons' masses of 12 semiconductors were 8% off HSE06's."}, "notes": ["A carrier's mass is the harmonic mean over directions.", "The distance to the next band is the least at one k-point, among the states within 0.1 eV of the edge.", "Spin–orbit coupling on its heavy atoms can change the masses markedly.", "The remaining notes are on the crystal's structure and ground state.", "r²SCAN binds monovalent Cu in halides too weakly against divalent Cu and the metal, by 0.3 to 0.5 eV for each Cu atom in our tests against measurement. So it makes the real CuCl, CuBr and CuI unstable, and halides with less Cu too stable.", "r²SCAN+rVV10 puts Cu's and Ag's filled d levels too high, so such a compound's gap is typically 1 to 2 eV too narrow, and can close."], "values": {"electron_mass_mₑ": 0.4, "electron_masses_by_direction_mₑ": {"at 2° from a": 0.33, "along b": 0.42, "at 2° from the normal to the ab plane": 0.48}, "electron_density_of_states_mass_mₑ": 0.39, "effective_density_of_conduction_states_at_300_K_per_cm3": 6.1e+18, "conduction_bottom_at": "Γ", "distance_to_the_next_conduction_band_eV": 1.19, "hole_mass_mₑ": 5.1, "hole_masses_by_direction_mₑ": {"at 2° from c": 2.7, "along b": 5.2, "at 2° from the normal to the bc plane": 33}, "hole_density_of_states_mass_mₑ": 5.7, "effective_density_of_valence_states_at_300_K_per_cm3": 3.4e+20, "valence_top_at": "Γ", "distance_to_the_next_valence_band_eV": 0.03}, "structure": {"cell": {"a": 7.273, "b": 5.25, "c": 8.65, "beta": 110.85}, "sites": [["K", "2e", 0.149, 0.25, 0.369], ["Cu", "4f", 0.3907, 0.5012, 0.8495], ["I", "2e", 0.7297, 0.25, 0.9351], ["Br", "2e", 0.6086, 0.25, 0.3943], ["Cl", "2e", 0.1066, 0.25, 0.7175]], "relaxed_in": "r²SCAN+rVV10", "starting_structure": "a calculated one from the Open Quantum Materials Database"}, "ground_state": {"method": "r²SCAN+rVV10", "program": "dft", "energy_above_hull_meV_per_atom": 8, "magnetic_order": "none"}, "run_times": {"this_property": ["r²SCAN+rVV10 single point with band energies, 6 runs (12 atoms, 36 k-points): from 9 s (bands at 53 k-points) to 36 s (bands at 320 k-points) on 16 vCPUs (Intel Xeon), summing to 2.0 min.", "BoltzTraP2, band interpolation and Boltzmann transport (12 atoms, 9 bands, 605 irreducible k-points): 31 s on 4 vCPUs (AMD EPYC).", "Together these used 35 vCPU-minutes."]}}